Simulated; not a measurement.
{"formula": "Ni5Sn7", "space_group": "I4mm", "property": "Mössbauer parameters", "of": {"nucleus": "119Sn"}, "method": {"name": "r²SCAN", "program": "dft", "known_error": "In our tests its isomer shifts missed 27 measured ones by 0.12 mm/s on average, and its splittings were typically a quarter off, and too large for tin(II)."}, "notes": ["The parameters are for atoms at rest. Velocities are for the γ ray of 23.87 keV. The splitting has the sign of eQVzz, for the excited level's tabulated quadrupole moment Q of −132 mb (Stone, IAEA, INDC(NDS)-0833, 2021). A site's number counts its element's sites in the structure's order.", "The isomer shift is against CaSnO₃ or SnO₂, from the density at the nucleus by a straight line that is fitted to the measured shifts of 27 sites. How well it ranks similar crystals hasn't been tested.", "Spin–orbit coupling is left out, which can move the gradients at and beside Sn. In our tests it moved some heavy elements' by next to nothing, and Bi's in Bi₂Se₃ by over half.", "The remaining notes are on the crystal's structure and ground state.", "r²SCAN puts grey tin, the reference for Sn, about 0.1 eV per atom too far below white tin, the metal (against the real difference in Mehl et al., arXiv:2010.07168). So a metal's formation energy can be about 0.1 eV too high for each Sn atom, as our fit to measured intermetallics also finds, with a wide scatter. That changes its energy above the hull only where elemental Sn is a competing phase."], "structure": {"cell": {"a": 8.328, "c": 6.274}, "sites": [["Ni", "2a", 0, 0, 0], ["Ni", "8d", 0.2376, 0, 0.3242], ["Sn", "2a", 0, 0, 0.6017], ["Sn", "4b", 0, 0.5, 0.0919], ["Sn", "8c", 0.215, 0.215, 0.9976]], "relaxed_in": "r²SCAN", "starting_structure": "a calculated one from the Alexandria database"}, "values": {"sites": {"Sn1": {"isomer_shift_mm_per_s": 1.92, "quadrupole_splitting_mm_per_s": 1.6, "Vzz_1e21_V_per_m2": -19.3, "asymmetry": 0, "Vzz_axis": "along c (towards a neighbouring Ni)"}, "Sn2": {"isomer_shift_mm_per_s": 2.01, "quadrupole_splitting_mm_per_s": 0.73, "Vzz_1e21_V_per_m2": -8.67, "asymmetry": 0.3, "Vzz_axis": "at right angles to c"}, "Sn3": {"isomer_shift_mm_per_s": 1.98, "quadrupole_splitting_mm_per_s": 1.53, "Vzz_1e21_V_per_m2": -18.2, "asymmetry": 0.28, "Vzz_axis": "at 25° to its shortest bond (to Ni)"}}, "mean_isomer_shift_mm_per_s": 1.98}, "ground_state": {"method": "r²SCAN", "program": "dft", "energy_above_hull_meV_per_atom": 72, "magnetic_order": "none"}, "notes_on_the_results": {"notes": ["By Löwdin's projections, Sn1's valence shell holds 1.54 s and 2.78 p electrons, of which the p orbital along the axis of Vzz holds 1.09 electrons, and the two across it 0.85 each on average; Sn2's valence shell holds 1.45 s and 2.69 p electrons, of which the p orbital along the axis of Vzz holds 0.94 electrons, and the two across it 0.88 each on average; Sn3's valence shell holds 1.50 s and 2.72 p electrons, of which the p orbital along the axis of Vzz holds 1.07 electrons, and the two across it 0.83 each on average. These counts move charge from anions to cations, so they compare only between sites with like neighbours, and to about 0.03 electron. In our tests such counts followed large changes of a gradient, but not always those of about 10%. In a few test crystals an s electron was worth about +3.6 mm/s of shift, and a p electron −0.4."]}, "run_times": {"this_property": ["r²SCAN single point with electric field gradients (12 atoms, 864 k-points): 38 s on 16 vCPUs (Intel Xeon).", "r²SCAN single point with electric field gradients (12 atoms, 8×8×8 k-mesh): 52 s on 4 vCPUs (Intel Xeon).", "r²SCAN single point (12 atoms, 8×8×8 k-mesh): 72 s on 4 vCPUs (Intel Xeon).", "Together these used 18 vCPU-minutes."]}}